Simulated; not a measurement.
{"material": "amorphous SiO₂/largely crystalline HfO₂ with an oxide layer of 75% V and 25% Sr", "family": "dipole layers between amorphous silica and largely crystalline hafnia", "design": {"dopant": "V", "codopant": "Sr", "share": 25}, "added_cations_1e14_per_cm2": {"Sr": 1.81, "V": 5.44}, "method": "Learned potentials made this structure. NEP89 quenched the two films, and PET-MAD relaxed them, and then, with every mass set to 25 u, melted the middle of the stack at 5000 K, held it at 3200 K for 4.5 ps, cooled it to 1400 K in 9 ps and then to 100 K, and relaxed it. r²SCAN at 500 eV (PAW, Γ point, dipole correction) then relaxed it for up to 12 steps, towards 0.12 eV/Å. Atoms tagged 0 stayed where the potentials put them, and those tagged 2 moved as one body. The undoped stacks' and crystalline oxides' values were calculated beforehand in the DFT code, with the same PAW files. A threshold shift is the vacuum step of a blank, which is the same stack with a layer of HfO₂, less this stack's.", "check_against_measurements": "This method missed its check: for six elements, differences between mean shifts were 0.32 V off, where 0.25 was allowed and predicting no change gives 0.44. That supports a large change's direction, and not its size. The other quantities are unchecked. Measured with Sr alone, in other stacks: the most negative of five caps of unknown dose (Kirsch et al., Applied Physics Letters, 2008), whose shifts were 0.25 to 0.6 V in size (Sivasubramani et al., VLSI Symposium 2007). No measured shift was compared for V.", "limits": "There is no silicon channel, gate metal or fixed charge, and the layer was put at the interface by hand. The potentials have no explicit long-range electrostatics. PET-MAD's energies favour large dipoles more than r²SCAN's do, so it probably exaggerates differences between layers. The slab's free faces can set its gap. The melt's height is fixed by an assumed volume for each oxide, which the added thickness mostly repeats.", "note": "This is one small glass. Its step scatters from glass to glass by 0.6 to 1.2 V, depending on the layer, so only the mean of many is a prediction. A state's shares are as the DFT code divides it among the atoms, and another division would give other shares.", "zero_of_the_shifts": "The blank only adds HfO₂ to HfO₂, which should shift nothing, yet its vacuum step lies 0.26 ± 0.05 V from that of the stack with no layer, for an unknown cause. So the zero of these shifts is unsure by about that much, and those from the blank were mostly more negative than the measured ones.", "threshold_shift_of_all_cells_V": {"mean": -0.378, "standard_error": 0.071, "cells": 126, "mean_from_the_stack_with_no_layer": -0.111}, "r2SCAN": {"vacuum_step_hafnia_less_silica_eV": -1.494, "slab_gap_eV": 1.388, "highest_filled_state_shares": {"O": 0.93, "Si": 0.04, "Hf": 0.01, "V": 0.01, "Sr": 0.01}, "lowest_empty_state_shares": {"O": 0.26, "Si": 0.0, "Hf": 0.03, "V": 0.71, "Sr": 0.0}, "threshold_shift_V": 0.726, "largest_force_left_eV_per_angstrom": 0.936, "dopants": {"Sr": {"effective_coordination_number": 5.83, "oxygen_bond_angstrom": 2.57, "share_of_its_oxygens_on_Si": 0.69, "share_of_its_oxygens_on_Hf": 0.15}, "V": {"effective_coordination_number": 4.05, "oxygen_bond_angstrom": 1.75, "share_of_its_oxygens_on_Si": 0.2, "share_of_its_oxygens_on_Hf": 0.64}}, "Si_O_Si_bridges": 44, "oxygens_on_one_Si": 9, "O_O_bonds": 0}, "structure_from_the_learned_potentials": {"cell_angstrom": [10.5, 10.5, 30.0], "elements": "O Si Si O O Si Si O O Si O O O O O O Si Si O O O O O Si O O O O O Si O O Si Si Si O O O O O Si O Si O O Si O Si O O O O O O Si Si Si O Si O Si O O O O O Si Si Si O O O O O Hf O O O O O Hf O Hf O Hf O O O O Hf O O O O O Hf O Hf Hf O Hf O O Hf Hf O O O O Hf O O Hf O O Hf Hf O Hf Hf O Hf Hf O O O Hf O O O O Hf O Hf O O Hf Hf O O O O O O O O O V O O V O V V O O O O Sr O O O O O V Sr O V O", "tags": "1000100101101101111100110000111110100111001011001001100111001011001001112222122121212212112222211222212112121122122112121111112121122112221111111111111111111111111111111", "positions_angstrom": [[0.678, 3.819, 10.582], [0.858, 0.258, 6.725], [0.683, 7.931, 6.377], [0.767, 7.976, 8.008], [9.088, 8.948, 17.531], [5.648, 7.048, 6.632], [1.409, 3.101, 6.79], [3.927, 5.979, 12.572], [6.904, 7.275, 5.58], [2.774, 1.279, 12.446], [10.5, 9.087, 12.183], [8.52, 2.298, 8.253], [3.329, 10.036, 11.893], [4.181, 1.124, 13.299], [2.857, 6.079, 8.097], [2.34, 2.732, 13.423], [2.321, 6.403, 12.39], [4.708, 9.832, 12.798], [8.392, 7.811, 11.298], [1.805, 9.025, 10.384], [10.346, 3.455, 6.532], [1.143, 9.414, 5.843], [1.373, 5.411, 13.25], [9.328, 9.084, 11.108], [4.306, 6.373, 5.976], [8.108, 4.556, 7.031], [7.948, 8.412, 7.664], [8.141, 2.042, 5.78], [8.393, 10.405, 11.377], [7.734, 2.655, 9.636], [9.14, 5.308, 11.672], [2.019, 6.302, 10.772], [5.068, 6.782, 11.656], [8.178, 8.204, 6.044], [6.861, 0.075, 10.822], [1.36, 10.481, 8.248], [1.685, 6.778, 5.85], [2.562, 1.952, 10.927], [6.465, 9.463, 9.691], [2.165, 7.959, 12.827], [8.206, 0.493, 6.333], [6.148, 6.028, 7.78], [9.882, 3.867, 11.556], [6.993, 0.261, 7.428], [2.454, 4.448, 15.461], [1.687, 9.321, 12.02], [1.627, 2.932, 8.377], [8.802, 3.104, 6.856], [9.867, 9.328, 9.617], [5.395, 8.51, 7.361], [6.852, 3.969, 9.282], [8.771, 2.863, 10.864], [4.502, 6.632, 10.119], [9.749, 0.4, 6.848], [2.838, 5.842, 6.503], [2.029, 3.167, 9.961], [8.044, 6.279, 10.999], [6.539, 6.066, 11.6], [6.639, 9.308, 8.097], [1.596, 1.596, 6.157], [9.829, 9.629, 16.156], [2.412, 4.269, 6.218], [5.114, 8.265, 12.243], [6.721, 1.503, 10.095], [9.667, 7.594, 5.854], [8.064, 9.692, 5.338], [3.154, 5.839, 9.682], [0.899, 9.18, 9.098], [7.376, 5.182, 8.348], [8.219, 6.087, 9.381], [9.418, 4.582, 17.374], [3.256, 4.231, 9.901], [4.538, 6.55, 22.85], [4.208, 8.299, 24.661], [3.059, 10.05, 24.235], [7.017, 4.8, 24.615], [8.833, 9.13, 20.237], [9.461, 8.303, 24.658], [7.06, 10.053, 22.655], [5.71, 6.54, 14.915], [0.396, 1.3, 23.129], [5.882, 4.678, 20.943], [5.652, 4.799, 23.136], [8.947, 9.631, 14.885], [3.062, 3.049, 24.233], [1.765, 4.805, 24.611], [4.751, 1.81, 17.359], [7.065, 6.544, 22.653], [3.624, 3.29, 19.708], [4.62, 1.383, 19.323], [4.536, 3.05, 22.842], [4.534, 10.053, 22.85], [9.787, 6.553, 22.845], [1.763, 1.3, 24.601], [9.46, 4.805, 24.662], [1.791, 10.039, 20.594], [0.436, 7.014, 18.942], [8.316, 6.55, 24.238], [5.65, 1.302, 23.14], [9.458, 1.296, 24.657], [8.314, 3.051, 24.243], [0.851, 9.046, 16.232], [1.81, 3.054, 22.649], [1.488, 2.774, 20.179], [7.078, 6.458, 20.48], [7.066, 3.05, 22.657], [10.166, 3.173, 19.38], [9.786, 3.054, 22.853], [3.034, 1.083, 20.469], [4.747, 10.462, 16.349], [9.78, 10.05, 22.84], [7.019, 8.3, 24.607], [9.857, 5.229, 19.116], [1.81, 10.047, 22.648], [1.814, 6.55, 22.648], [7.186, 10.217, 20.584], [7.445, 2.962, 20.559], [4.205, 1.304, 24.661], [10.141, 2.701, 17.348], [3.062, 6.549, 24.236], [6.184, 2.95, 18.969], [1.71, 0.103, 17.183], [1.878, 6.792, 20.392], [3.573, 5.609, 20.5], [0.904, 4.928, 20.756], [3.519, 10.092, 18.211], [0.401, 4.804, 23.134], [5.618, 6.448, 19.104], [1.767, 8.302, 24.605], [5.869, 10.143, 19.023], [8.541, 6.912, 19.226], [8.314, 10.049, 24.237], [7.016, 1.304, 24.616], [4.651, 8.32, 19.018], [8.229, 2.056, 17.55], [4.207, 4.796, 24.656], [0.4, 8.304, 23.13], [5.648, 8.301, 23.137], [5.842, 1.366, 21.027], [0.687, 8.285, 21.096], [8.362, 4.769, 20.502], [0.308, 3.098, 15.423], [6.035, 0.038, 12.172], [5.101, 8.441, 16.88], [1.414, 0.375, 12.776], [3.225, 8.481, 20.458], [0.701, 9.669, 18.917], [9.787, 8.463, 19.011], [0.602, 1.21, 21.049], [3.19, 6.871, 15.758], [1.32, 3.865, 14.244], [8.365, 1.279, 20.469], [4.611, 4.716, 19.607], [4.648, 7.634, 15.322], [6.378, 1.013, 15.807], [6.078, 8.293, 20.882], [4.206, 4.814, 17.714], [3.02, 7.023, 18.353], [9.574, 0.895, 13.475], [1.552, 4.891, 17.989], [1.487, 1.911, 18.239], [10.265, 0.705, 16.588], [10.248, 3.302, 13.006], [6.502, 3.653, 16.12], [2.815, 5.637, 17.194], [4.383, 3.029, 14.867], [3.005, 0.618, 15.786], [6.625, 2.328, 17.02], [4.689, 9.333, 14.449]]}, "structure_after_r2SCAN": {"cell_angstrom": [10.5, 10.5, 30.0], "elements": "O Si Si O O Si Si O O Si O O O O O O Si Si O O O O O Si O O O O O Si O O Si Si Si O O O O O Si O Si O O Si O Si O O O O O O Si Si Si O Si O Si O O O O O Si Si Si O O O O O Hf O O O O O Hf O Hf O Hf O O O O Hf O O O O O Hf O Hf Hf O Hf O O Hf Hf O O O O Hf O O Hf O O Hf Hf O Hf Hf O Hf Hf O O O Hf O O O O Hf O Hf O O Hf Hf O O O O O O O O O V O O V O V V O O O O Sr O O O O O V Sr O V O", "tags": "1000100101101101111100110000111110100111001011001001100111001011001001112222122121212212112222211222212112121122122112121111112121122112221111111111111111111111111111111", "positions_angstrom": [[0.747, 3.794, 10.609], [0.858, 0.258, 6.725], [0.683, 7.931, 6.377], [0.767, 7.976, 8.008], [8.884, 8.933, 17.216], [5.648, 7.048, 6.632], [1.409, 3.101, 6.79], [3.972, 5.887, 12.481], [6.904, 7.275, 5.58], [2.914, 1.321, 12.34], [10.59, 9.078, 12.189], [8.52, 2.298, 8.253], [3.473, 10.074, 11.912], [4.286, 1.606, 13.12], [2.857, 6.079, 8.097], [2.255, 2.857, 13.172], [2.356, 6.419, 12.312], [4.852, 9.549, 12.571], [8.388, 7.822, 11.338], [1.872, 9.076, 10.357], [10.346, 3.455, 6.532], [1.143, 9.414, 5.843], [1.384, 5.462, 13.15], [9.372, 9.071, 11.162], [4.306, 6.373, 5.976], [8.108, 4.556, 7.031], [7.948, 8.412, 7.664], [8.141, 2.042, 5.78], [8.461, 10.417, 11.39], [7.748, 2.67, 9.63], [9.28, 5.385, 11.605], [2.09, 6.337, 10.7], [5.157, 6.57, 11.519], [8.178, 8.204, 6.044], [6.937, 0.076, 10.82], [1.36, 10.481, 8.248], [1.685, 6.778, 5.85], [2.6, 1.862, 10.791], [6.518, 9.472, 9.695], [2.31, 7.978, 12.752], [8.206, 0.493, 6.333], [6.148, 6.028, 7.78], [9.917, 3.907, 11.507], [6.993, 0.261, 7.428], [2.469, 4.517, 15.298], [1.767, 9.355, 11.987], [1.627, 2.932, 8.377], [8.802, 3.104, 6.856], [9.885, 9.284, 9.658], [5.395, 8.51, 7.361], [6.852, 3.969, 9.282], [8.793, 2.926, 10.839], [4.612, 6.441, 10.01], [9.749, 0.4, 6.848], [2.838, 5.842, 6.503], [2.058, 3.118, 9.93], [8.116, 6.287, 10.976], [6.635, 5.903, 11.593], [6.639, 9.308, 8.097], [1.596, 1.596, 6.157], [9.614, 9.481, 15.792], [2.412, 4.269, 6.218], [5.224, 8.095, 11.946], [6.765, 1.516, 10.143], [9.667, 7.594, 5.854], [8.064, 9.692, 5.338], [3.186, 5.771, 9.633], [0.899, 9.18, 9.098], [7.376, 5.182, 8.348], [8.234, 6.1, 9.362], [9.425, 4.432, 16.904], [3.284, 4.182, 9.902], [4.441, 6.508, 22.362], [4.111, 8.257, 24.173], [2.963, 10.008, 23.747], [6.92, 4.758, 24.126], [8.641, 8.908, 19.923], [9.364, 8.261, 24.17], [6.963, 10.011, 22.167], [5.572, 6.321, 14.77], [0.299, 1.258, 22.64], [5.809, 4.631, 20.503], [5.556, 4.757, 22.648], [8.742, 9.485, 14.51], [2.966, 3.008, 23.744], [1.668, 4.763, 24.123], [4.629, 1.76, 16.929], [6.969, 6.502, 22.165], [3.482, 3.26, 19.234], [4.471, 1.379, 18.916], [4.439, 3.008, 22.354], [4.437, 10.011, 22.362], [9.69, 6.512, 22.357], [1.666, 1.258, 24.113], [9.364, 4.763, 24.173], [1.717, 10.007, 20.094], [0.315, 6.967, 18.461], [8.219, 6.508, 23.75], [5.554, 1.26, 22.651], [9.362, 1.254, 24.168], [8.217, 3.009, 23.755], [0.625, 8.896, 15.856], [1.713, 3.012, 22.16], [1.415, 2.736, 19.784], [7.011, 6.417, 20.001], [6.969, 3.009, 22.168], [10.056, 3.112, 19.013], [9.689, 3.012, 22.364], [2.948, 1.099, 20.14], [4.67, 10.437, 16.013], [9.683, 10.008, 22.352], [6.922, 8.258, 24.118], [9.777, 5.155, 18.636], [1.713, 10.005, 22.16], [1.718, 6.508, 22.16], [7.076, 10.164, 20.094], [7.353, 2.899, 20.069], [4.108, 1.263, 24.172], [10.0, 2.519, 17.06], [2.966, 6.507, 23.748], [6.009, 2.963, 18.542], [1.557, -0.047, 16.755], [1.788, 6.724, 19.909], [3.492, 5.526, 20.123], [0.778, 4.894, 20.358], [3.31, 10.059, 17.934], [0.304, 4.762, 22.646], [5.51, 6.377, 18.691], [1.67, 8.26, 24.117], [5.725, 10.131, 18.557], [8.433, 6.795, 18.682], [8.217, 10.007, 23.749], [6.92, 1.262, 24.128], [4.518, 8.274, 18.683], [8.052, 2.006, 17.292], [4.11, 4.754, 24.167], [0.303, 8.262, 22.642], [5.552, 8.259, 22.648], [5.748, 1.328, 20.555], [0.564, 8.236, 20.587], [8.253, 4.711, 20.01], [0.473, 2.894, 15.252], [6.079, -0.042, 12.154], [5.043, 8.407, 16.599], [1.526, 0.414, 12.677], [3.111, 8.418, 20.125], [0.518, 9.606, 18.483], [9.653, 8.371, 18.651], [0.499, 1.143, 20.577], [3.093, 6.953, 15.484], [1.253, 3.839, 14.07], [8.26, 1.198, 20.005], [4.53, 4.678, 19.19], [4.604, 7.552, 15.105], [6.382, 0.888, 15.517], [5.941, 8.248, 20.405], [4.153, 4.801, 17.319], [2.923, 7.003, 18.017], [9.687, 0.932, 13.461], [1.51, 4.829, 17.795], [1.345, 1.749, 17.868], [10.084, 0.592, 16.118], [10.177, 3.381, 12.998], [6.476, 3.534, 15.617], [2.705, 5.526, 16.84], [4.594, 3.83, 14.066], [2.87, 0.263, 15.36], [6.487, 2.258, 16.602], [4.766, 9.208, 14.176]]}, "run_times": ["melt and quench of 2 cells with the learned potential PET-MAD, 64 runs (169 atoms): 2,301 to 7,429 s each on 4 vCPUs (AMD EPYC, Intel Xeon).", "r²SCAN relaxation, 128 runs (169 atoms): 111 to 795 s each on 16 vCPUs (AMD EPYC, Intel Xeon).", "HSE06 single point, 4 runs (169 atoms): 723 to 1,147 s each on 16 vCPUs (AMD EPYC, Intel Xeon)."]}